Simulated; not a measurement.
{"material": "amorphous InGaZnO₄", "defect": "interstitial Cl", "method": "These results are calculated by density functional theory, in the hybrid HSE06 unless a key names another functional. The film is modelled by 6 periodic cells, with no surface, which were chosen from 8 for a low energy and a wide gap. First the learned potential PET-MAD-S 1.6 quenched them from the melt at about 60 K/ps, with springs to keep hot anions from pairing. r²SCAN then aged each by keeping whichever of over 100 local disturbances lowered it, and r²SCAN+rVV10 relaxed it to zero stress. Plain r²SCAN then relaxed its atoms once more. Each site is a random hollow of a cell. The film only relaxes about the defect, and isn't melted or annealed with it, so an impurity that was there during growth may be bonded otherwise. The search can move the defect by a bond or more, and to another place at each charge. Our plane-wave PAW DFT code relaxed each charge at fixed volume and spin, first in r²SCAN (500 eV) from distorted starts and from the neighbouring charges' structures, and then in HSE06 (450 eV) from the best of those, at the k-point (¼, ¼, ¼), with Γ too for the band edges. Spin–orbit coupling and zero-point motion are left out. Charged cells have Kumagai and Oba's correction, and vertical levels that of Gake et al., both in our own code, with the film's dielectric constants from perturbation theory in r²SCAN, at Γ in one to three of its cells.", "known_error": "In our tests, mostly on vacancies, H and main-group guests in oxides and nitrides, a site's thermodynamic level in HSE06 moved by 0.05 eV in VASP at the same structures (root mean square), by 0.2 in a cell four times as large, and by 0.2 with 60% more starts, which moved a mean of six sites by 0.1. Most hardly moved, and a few by 1 eV or more. Those starts moved HSE06's vertical levels by 0.4 eV, and formation energies in both HSE06 and r²SCAN by 0.2, apart from two sites in Si₃N₄. Where we compared them, HSE06's gaps of such cells lay from about 1.5 eV under measured ones (SiO₂ and AlN) to about 1 over (Nb₂O₅), so whether a level near an edge is in a real film's gap isn't settled.", "check_against_measurements": "In HSE06, eleven vertical levels in amorphous oxides were 0.9 eV from measured absorption, photoemission and detrapping energies (root mean square), which misses our bar of 0.6, though an absorption also has the attraction that these leave out. The error in a change was 1.2 eV, against 2.1 for predicting none. HSE06's thermodynamic levels in two silicate glasses failed against redox potentials in melts: under 80% of pairs were in order, and changes were worse than predicting none. A melt compensates each charge and these cells don't, and the errors follow the defect's charge, by about 1 eV for each unit.", "definitions": "A level is the Fermi level at which two relaxed charges are equal in energy, whatever barrier lies between them. A vertical level keeps the atoms of its first charge, and has no attraction between electron and hole. Each method's edges are its own highest filled and lowest empty levels of the same cell with nothing added. They can be tail states, and they and the film's own traps can lie on the miscoordinated atoms that a fast quench leaves. U is the level at which a charge gains an electron less that at which it loses one. It is given only at sites where every carrier is on or beside the defect, so its mean needn't be the difference of the mean levels. A carrier counts as spread if under about half of it lies in a sphere of 15 atoms' volume. So small a cell can't hold a shallow, hydrogen-like state. A state with no unpaired electron is spin-restricted. Each method has its own state of each charge, which is the lowest that it found, except that one with a spread carrier has to be 0.7 eV lower to count, and one with a carrier trapped elsewhere 0.5 eV. Charges that weren't tried can be lower, as the film itself can trap further carriers. A bond is any contact within 0.45 Å of the covalent radii's sum that no third atom bridges at over 80°. Formation energies have the Fermi level at the method's own valence edge, and exchange atoms with Cl₂ molecules. They leave out what the glass itself gained, where undoing the defect shows a gain.", "charges_tried": ["+1", "0", "−1"], "sites": 6, "levels": [{"charges": "+1/0", "above_valence_edge_in_hse06_ev": {"mean": 1.95, "standard_deviation": 0.3, "sites": 6}, "below_conduction_edge_in_hse06_ev": {"mean": 0.74, "standard_deviation": 0.29, "sites": 6}, "above_valence_edge_by_site_in_hse06_ev": [2.01, 1.61, 1.56, 2.31, 2.11, 2.08], "above_valence_edge_where_all_carriers_are_on_or_beside_the_defect_in_hse06_ev": {"mean": 1.87, "standard_deviation": 0.27, "sites": 5}, "above_valence_edge_in_r2scan_ev": {"mean": 0.87, "standard_deviation": 0.28, "sites": 6}, "notes_on_hse06": ["At 1 of the 6 sites a carrier lies mainly on the film's atoms beyond the defect's first neighbours at charge +1, in a trap that the film has anyway or that the defect made.", "At 1 of the 6 sites the spin changes on the atoms beside the Cl, and hardly on the Cl itself."]}, {"charges": "0/−1", "above_valence_edge_in_hse06_ev": {"mean": 1.17, "standard_deviation": 0.23, "sites": 6}, "below_conduction_edge_in_hse06_ev": {"mean": 1.52, "standard_deviation": 0.22, "sites": 6}, "above_valence_edge_by_site_in_hse06_ev": [1.6, 1.28, 1.03, 1.08, 1.01, 1.05], "above_valence_edge_in_r2scan_ev": {"mean": 0.39, "standard_deviation": 0.23, "sites": 6}, "notes_on_hse06": ["At 1 of the 6 sites the spin changes on the atoms beside the Cl, and hardly on the Cl itself."]}, {"charges": "+1/−1", "above_valence_edge_in_hse06_ev": {"mean": 1.56, "standard_deviation": 0.18, "sites": 6}, "below_conduction_edge_in_hse06_ev": {"mean": 1.13, "standard_deviation": 0.17, "sites": 6}, "above_valence_edge_by_site_in_hse06_ev": [1.81, 1.44, 1.3, 1.69, 1.56, 1.57], "above_valence_edge_where_all_carriers_are_on_or_beside_the_defect_in_hse06_ev": {"mean": 1.53, "standard_deviation": 0.19, "sites": 5}, "above_valence_edge_in_r2scan_ev": {"mean": 0.63, "standard_deviation": 0.17, "sites": 6}, "notes_on_hse06": ["At 1 of the 6 sites a carrier lies mainly on the film's atoms beyond the defect's first neighbours at charge +1, in a trap that the film has anyway or that the defect made."]}], "vertical_levels": [{"from_charge": "0", "to_charge": "+1", "above_valence_edge_in_hse06_ev": {"mean": -0.26, "sites": 1}, "below_conduction_edge_in_hse06_ev": {"mean": 3.03, "sites": 1}, "above_valence_edge_by_site_in_hse06_ev": [-0.26, null, null, null, null, null], "notes_on_hse06": ["At 1 of the 6 sites it lies within the valence band.", "At 5 of the 6 sites there is no value, as a carrier lay away from the defect, the orbital nearest the gap wasn't the defect's, the changed state wasn't found on it, or a calculation failed. The mean leaves such sites out."]}, {"from_charge": "0", "to_charge": "−1", "above_valence_edge_in_hse06_ev": {"mean": 2.85, "standard_deviation": 0.36, "sites": 6}, "below_conduction_edge_in_hse06_ev": {"mean": -0.16, "standard_deviation": 0.3, "sites": 6}, "above_valence_edge_by_site_in_hse06_ev": [3.36, 2.83, 2.5, 3.2, 2.5, 2.71], "notes_on_hse06": ["At 3 of the 6 sites it lies within the conduction band."]}], "u_by_charge_in_hse06_ev": {"0": {"mean": -0.68, "standard_deviation": 0.36, "sites": 5}}, "states_in_hse06": [{"charge": "+1", "sites_by_where_its_carriers_lie": {"on or beside the defect": 5, "some trapped elsewhere in the film": 1}, "sites_where_it_is_the_lowest_of_the_charges_tried_somewhere_in_the_gap": 6, "sites_by_unpaired_electrons": {"0": 6}, "sites_with_a_new_bond_between_anions": {"Cl–O": 5, "O–O": 1}, "the_guests_spin_and_bonds_are_of": "the 5 of these sites with no carrier elsewhere", "bonds_of_the_added_Cl": {"O": {"mean_number": 1.0, "mean_length_angstrom": 1.68}, "Zn": {"mean_number": 0.4, "mean_length_angstrom": 2.51}, "In": {"mean_number": 0.4, "mean_length_angstrom": 2.68}, "Ga": {"mean_number": 0.4, "mean_length_angstrom": 2.44}}, "formation_energy_in_hse06_ev": {"mean": -0.25, "standard_deviation": 0.51, "sites": 6}, "formation_energy_in_r2scan_ev": {"mean": 0.36, "standard_deviation": 0.49, "sites": 6}}, {"charge": "0", "sites_by_where_its_carriers_lie": {"on or beside the defect": 6}, "sites_where_it_is_the_lowest_of_the_charges_tried_somewhere_in_the_gap": 0, "sites_by_unpaired_electrons": {"1": 6}, "sites_by_element_with_most_spin": {"O": 6}, "spin_on_the_added_Cl_where_the_state_has_unpaired_electrons": {"mean": 0.22, "standard_deviation": 0.12, "sites": 6}, "bonds_of_the_added_Cl": {"Zn": {"mean_number": 0.7, "mean_length_angstrom": 2.43}, "In": {"mean_number": 0.5, "mean_length_angstrom": 2.58}, "Ga": {"mean_number": 0.5, "mean_length_angstrom": 2.45}}, "formation_energy_in_hse06_ev": {"mean": 1.7, "standard_deviation": 0.56, "sites": 6}, "formation_energy_in_r2scan_ev": {"mean": 1.23, "standard_deviation": 0.55, "sites": 6}}, {"charge": "−1", "sites_where_it_is_the_lowest_of_the_charges_tried_somewhere_in_the_gap": 6, "sites_by_unpaired_electrons": {"0": 6}, "bonds_of_the_added_Cl": {"In": {"mean_number": 0.8, "mean_length_angstrom": 2.67}, "Ga": {"mean_number": 0.8, "mean_length_angstrom": 2.49}, "Zn": {"mean_number": 0.5, "mean_length_angstrom": 2.46}}, "formation_energy_in_hse06_ev": {"mean": 2.87, "standard_deviation": 0.64, "sites": 6}, "formation_energy_in_r2scan_ev": {"mean": 1.62, "standard_deviation": 0.63, "sites": 6}}], "film": {"cells": 6, "atoms_in_a_cell": {"Ga": 15, "In": 15, "O": 60, "Zn": 15}, "atoms_of_all_its_cells_by_number_of_bonds_in_r2scan": {"Ga": {"4": 48, "5": 37, "6": 5}, "In": {"5": 43, "6": 47}, "O": {"2": 1, "3": 147, "4": 210, "5": 2}, "Zn": {"3": 1, "4": 60, "5": 28, "6": 1}}, "density_in_r2scan_rvv10_g_per_cm3": 6.09, "static_dielectric_constant_in_r2scan": 12.78, "electronic_dielectric_constant_in_r2scan": 4.14, "gap_in_hse06_ev": 2.69, "gap_in_r2scan_ev": 1.5, "cells_found_to_trap_one_hole_stably_with_nothing_added_in_hse06": "6 of 6", "level_of_that_hole_above_valence_edge_in_hse06_ev": {"mean": 0.62, "standard_deviation": 0.11, "sites": 6}, "cells_found_to_trap_one_electron_stably_with_nothing_added_in_hse06": "0 of 6"}, "run_times": ["a batch of r²SCAN relaxations in our DFT code, 117 runs (105 to 106 atoms): 16 to 913 s each on 16 vCPUs (AMD EPYC).", "a batch of r²SCAN single points in our DFT code, 6 runs (105 atoms): 10 to 14 s each on 16 vCPUs (AMD EPYC).", "a batch of HSE06 relaxations in our DFT code, 33 runs (2 to 106 atoms): 10 to 1,102 s each on 16 vCPUs (AMD EPYC).", "a batch of HSE06 single points in our DFT code, 12 runs (105 to 106 atoms): 35 to 459 s each on 16 vCPUs (AMD EPYC)."]}